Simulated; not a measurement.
{"formula": "MnNi4Ir", "space_group": "Cmmm", "property": "optical response and colour of a metal", "method": {"name": "r²SCAN", "program": "dft", "known_error": "In our tests on 21 metals, its reflectance near 633 nm missed the measured one by 4 percentage points in the median, but by 19 to 28 in copper, TiN and AuAl₂, and in an earlier test by 38 in VN."}, "notes": ["The spectrum is that of independent particles, without local fields or spin–orbit coupling. The free electrons' damping isn't calculated, but taken as 0.1 eV. The transitions between bands are smeared by 0.1 eV, and their lifetimes, which would smooth peaks and dips, are left out.", "A reflectance is a flat surface's at normal incidence, and the colour is that of its mirror reflection in daylight. They and ε are means over polarisations. The film is free-standing and has that mean ε, and the sunlight is AM1.5G. The sphere is far smaller than the wavelength, and a value for a range is a mean over photon energy.", "These are the figures of the magnetic order that is given, and can change much with that order. The plasma energy and colour can be far off if the moments are false.", "The lowest plasmon is taken as the first energy at which ε₁ rises through zero with an ε₂ under 2, or under 5 if that zero is sharp.", "The remaining notes are on the crystal's structure and ground state.", "r²SCAN can give a metal moments that are too large, or that the real one lacks, and can choose the wrong order."], "values": {"unscreened_plasma_energy_of_free_electrons_eV": 4.55, "least_unscreened_plasma_energy_over_polarisations_eV": 4.03, "polarisation_of_plasmon_and_onset": "along a", "lowest_plasmon_eV": null, "interband_onset_eV": null, "reflectance_percent": {"450 nm": 62, "550 nm": 66, "633 nm": 65, "650 nm": 65}, "permittivity_at_633_nm": {"ε1": -8.5, "ε2": 30}, "interband_ε2": {"0.5 eV": 97, "0.75 eV": 78, "1 eV": 59, "1.25 eV": 45, "1.5 eV": 36, "2 eV": 29, "3 eV": 16, "5 eV": 6.0}, "plasmonic_quality_−ε1/ε2_at_633_nm": 0.28, "colour_CIELAB": {"L*": 85, "a*": 0, "b*": 2, "C*": 2}, "sunlight_absorbed_by_an_opaque_piece_percent": 32, "daylight_through_a_10_nm_film_percent": 16, "width_of_hyperbolic_range_eV": 0.0, "absorption_of_a_small_sphere_in_water_um2_per_um3": {"400 to 700 nm": 12, "700 to 1350 nm": 3.3}, "mean_interband_ε2_from_800_to_2500_nm": 61}, "structure": {"cell": {"a": 3.604, "b": 10.715, "c": 3.623}, "sites": [["Mn", "2a", 0, 0, 0], ["Ni", "4i", 0, 0.3282, 0], ["Ni", "4j", 0, 0.1727, 0.5], ["Ir", "2c", 0.5, 0, 0.5]], "relaxed_in": "r²SCAN", "starting_structure": "a calculated one from the Alexandria database"}, "ground_state": {"method": "r²SCAN", "program": "dft", "energy_above_hull_meV_per_atom": 50, "magnetic_order": "ferromagnetic"}, "notes_on_the_results": {"notes": ["The free electrons' plasma energy is 4.55 eV (5.1 along a, 4.0 along b and 4.4 along c). The plasmon is given for light polarised along a, where the crystal conducts best. That polarisation's ε₁ first rises through zero at 10.46 eV, but with an ε₂ of 2.5 that is too damped to count as a plasmon. With such a loss a zero counts only if its width is under a fifth of its energy, and this one's width is more than that energy. That polarisation has no plasmon up to 24 eV.", "Up to 8 eV, the mean ε₂ of the transitions between bands has a local peak of 7.2 at 5.8 eV. For light polarised along a, the ε₂ of the transitions between bands is already over 1 at 0.3 eV, the lowest energy that is looked at, so no onset is given.", "At 633 nm, depending on the polarisation, it reflects 64% along a, 65% along b and 67% along c, a contrast of 3 points.", "The absorption of a small sphere of it in water has no strong, clear peak between 0.5 and 5 eV, but rises to 88 μm² per μm³ by 5 eV. The sphere's plasmon needs ε₁ near −3.5 and a small ε₂."]}, "run_times": {"this_property": ["r²SCAN single point with independent-particle optics (6 atoms, 1,344 k-points, 672-point k-mesh for the optics, 111 bands, k·p interpolation between the k-points, spin-polarised): 4.9 min on 4 vCPUs (Intel Xeon)."]}}